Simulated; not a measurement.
{"formula": "CsAlCl4", "space_group": "Pnma", "property": "electric field gradients and quadrupole couplings", "method": {"name": "r²SCAN+rVV10", "program": "dft", "known_error": "In our tests on 74 crystals, 83 quadrupole couplings of various elements lay typically 10% from the measured ones, and within 25% four times in five, though small ones can be far off."}, "notes": ["The gradients are for atoms at rest. Vzz is the tensor's principal value of largest size. A coupling is the size of eQVzz/h, for the isotope's tabulated quadrupole moment Q (Stone, IAEA, INDC(NDS)-0833, 2021). A site's number counts its element's sites in the structure's order.", "The remaining notes are on the crystal's structure and ground state.", "The gap of a halide in r²SCAN+rVV10 is typically 25 to 35% too narrow, by our tests."], "values": {"sites": {"Cs": {"Vzz_1e21_V_per_m2": -3.58, "asymmetry": 0.01, "isotope": "133Cs", "quadrupole_coupling_size_MHz": 0.297, "highest_NQR_line_MHz": 0.064}, "Al": {"Vzz_1e21_V_per_m2": -0.33, "asymmetry": 0.56, "isotope": "27Al", "quadrupole_coupling_size_MHz": 1.18, "highest_NQR_line_MHz": 0.336}, "Cl1": {"Vzz_1e21_V_per_m2": 10.8, "asymmetry": 0.0, "Vzz_axis": "towards a neighbouring Al", "isotope": "35Cl", "quadrupole_coupling_size_MHz": 21.4, "highest_NQR_line_MHz": 10.7}, "Cl2": {"Vzz_1e21_V_per_m2": 11.8, "asymmetry": 0.0, "Vzz_axis": "towards a neighbouring Al", "isotope": "35Cl", "quadrupole_coupling_size_MHz": 23.3, "highest_NQR_line_MHz": 11.7}, "Cl3": {"Vzz_1e21_V_per_m2": 10.6, "asymmetry": 0.05, "Vzz_axis": "towards a neighbouring Al", "isotope": "35Cl", "quadrupole_coupling_size_MHz": 20.9, "highest_NQR_line_MHz": 10.5}}}, "structure": {"cell": {"a": 11.567, "b": 6.985, "c": 9.224}, "sites": [["Cs", "4c", 0.1799, 0.25, 0.1698], ["Al", "4c", 0.0736, 0.25, 0.6935], ["Cl", "4c", 0.2226, 0.25, 0.5555], ["Cl", "4c", 0.4148, 0.25, 0.9251], ["Cl", "8d", 0.0832, 0.0032, 0.8316]], "relaxed_in": "r²SCAN+rVV10", "starting_structure": "a measured one from the Crystallography Open Database"}, "ground_state": {"method": "r²SCAN+rVV10", "program": "dft", "energy_above_hull_meV_per_atom": 0, "magnetic_order": "none"}, "notes_on_the_results": {"notes": ["By Löwdin's projections, Cl1's p orbital along the axis of Vzz holds 1.69 electrons, and the two across it 1.88 each on average; Cl2's p orbital along the axis of Vzz holds 1.68 electrons, and the two across it 1.90 each on average; Cl3's p orbital along the axis of Vzz holds 1.69 electrons, and the two across it 1.87 each on average. These counts move charge from anions to cations, so they compare only between sites with like neighbours, and to about 0.03 electron. In our tests such counts followed large changes of a gradient, but not always those of about 10%."]}, "run_times": {"this_property": ["r²SCAN+rVV10 single point with electric field gradients (24 atoms, 48 k-points): 15 s on 16 vCPUs (AMD EPYC).", "r²SCAN+rVV10 single point (24 atoms, 48 k-points): 20 s on 16 vCPUs (AMD EPYC).", "Together these used 9.3 vCPU-minutes."]}}